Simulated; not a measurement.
{"formula": "Cd3ZnS4", "space_group": "P-43m", "property": "point defect", "of": {"defect": "S on Zn's site"}, "method": {"name": "HSE06 supercell at one k-point, with the atoms held where r²SCAN left them after a search in PBEsol, and corrected for its size", "program": "VASP 6.6.1, with our DFT code for the band gap and the permittivities, and pydefect 0.10.1 for the correction", "known_error": "This sort of defect wasn't checked systematically, but donors' levels deeper than 0.1 eV were 0.3 eV from measured ones on average, and anion vacancies' 0.5 eV."}, "notes": ["VASP then ran HSE06 on six of the defect's structures and on the perfect cell, with the atoms held. Those are the states that were stable in r²SCAN or might become so, and the hybrid hasn't tested any other charge. The valence-band top is the perfect cell's highest level, moved by r²SCAN's step from its k-point to the true top, and the gap of 2.3 eV is HSE06's by our DFT code.", "Only the nearest neighbours are listed, so longer bonds may be left out.", "The remaining notes are on the crystal's structure and ground state.", "The gap in r²SCAN is typically 20 to 30% too narrow, by our tests."], "caution": "Some of these results are doubtful; see the notes after them.", "structure": {"cell": {"a": 5.753}, "sites": [["Cd", "3c", 0, 0.5, 0.5], ["Zn", "1a", 0, 0, 0], ["S", "4e", 0.2365, 0.2365, 0.2365]], "relaxed_in": "r²SCAN", "starting_structure": "a calculated one from the Materials Project"}, "values": {"host_band_gap_eV": 2.33, "stable_charges": [2, 1, 0, -1, -2], "transition_levels": [{"charges": "+2/+1", "above_valence_band_eV": 0.17, "below_conduction_band_eV": 2.16}, {"charges": "+1/0", "above_valence_band_eV": 0.89, "below_conduction_band_eV": 1.44}, {"charges": "0/-1", "above_valence_band_eV": 1.77, "below_conduction_band_eV": 0.57}, {"charges": "-1/-2", "above_valence_band_eV": 2.14, "below_conduction_band_eV": 0.2}]}, "ground_state": {"method": "r²SCAN", "program": "our DFT code", "energy_above_hull_meV_per_atom": 13, "magnetic_order": "none"}, "notes_on_the_results": {"notes": ["Charges from +4 to −2 were calculated, in a supercell of 48 atoms whose images lie 10.0 Å apart. There, at one mean-value k-point, away from Γ, VASP relaxed 25 defect structures with PBEsol, and then, with r²SCAN, the best at each charge that the defect held. A relaxation stops, often at its first step in the second functional, once it is predicted to gain under 4 meV more in the first or 8 meV in the second, and that gain is counted. One that runs out of steps may have up to 50 meV left. The size correction (after Kumagai and Oba) uses a static permittivity of 9.1.", "As the Fermi level rises through the gap, the defect's charge goes from +2 to +1, then 0, then −1, then −2. (+2/+1) lies 0.17 eV above the valence-band top and 2.16 eV below the conduction-band bottom. (+1/0) lies 0.89 eV above the valence-band top and 1.44 eV below the conduction-band bottom. (0/−1) lies 1.77 eV above the valence-band top and 0.57 eV below the conduction-band bottom. (−1/−2) lies 2.14 eV above the valence-band top and 0.20 eV below the conduction-band bottom.", "Counting from the valence-band top, the study from r²SCAN's energies, in the same gap, has (+2/+1) at 0.21 eV; (+1/0) at 0.85 eV; (0/−1) at 1.71 eV; (−1/−2) at 2.09 eV.", "At a charge of +2, it has 3 S at 2.10 to 2.45 Å, where Zn had 4 S at 2.36 Å (of which 1 S is now 2.77 Å away). At a charge of +1, with one unpaired electron and 80% of the atoms' spin on three S, it has 2 S at 2.10 Å, where Zn had 4 S at 2.36 Å (of which 2 S are now 2.90 Å away), and lies 0.5 Å off the site. At a charge of 0, it has 3 S at 2.27 to 2.45 Å, where Zn had 4 S at 2.36 Å (of which 1 S is now 3.32 Å away), and lies 0.9 Å off the site. At a charge of −1, with one unpaired electron and 62% of the atoms' spin on one S, it has 1 S at 2.09 Å, where Zn had 4 S at 2.36 Å (of which 3 S are now 2.85 to 3.42 Å away), and lies 1.2 Å off the site, and one S atom has moved 0.7 Å away from the defect's site. At a charge of −2, it has 1 S at 2.12 Å and 1 Cd at 2.54 Å, where Zn had 4 S at 2.36 Å (of which 3 S are now 3.10 to 3.59 Å away), and lies 1.7 Å off the site, and one S atom has moved 1.3 Å away from the defect's site.", "That near the valence-band top, and at so high a charge, (+2/+1) may not lie in the gap at all, given the error of the correction for the cell's size. That near the conduction-band bottom, and at so high a charge, (−1/−2) may not lie in the gap at all, given the error of the correction for the cell's size."]}, "run_times": {"this_property": ["Our DFT code, r²SCAN single point (8 atoms, 54 k-points): 11 s on 4 vCPUs (Intel Xeon).", "Our DFT code, HSE06 single point (8 atoms, 54 k-points): 15 s on 16 vCPUs (AMD EPYC).", "Our DFT code, r²SCAN single point with band energies (8 atoms, 5×5×5 k-mesh, bands at 4 k-points): 6 s on 4 vCPUs (AMD EPYC).", "Our DFT code, r²SCAN DFPT Γ-point phonons, permittivity and Born charges with their ground state (8 atoms, 5×5×5 k-mesh, further k-points of its own for the field's response): 21 s on 16 vCPUs (AMD EPYC).", "pydefect, finite-size charge corrections, 31 runs: 2 to 3 s each on 4 vCPUs, summing to 64 s.", "Its runs, timed or not, include those on the perfect crystal, and the semilocal search for the defect's structures."]}}